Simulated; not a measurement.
{"formula": "Cs6AuBr2Cl3", "space_group": "C2/m", "property": "band gap", "method": {"name": "HSE06, without phonons or spin–orbit coupling, but for the values that name the coupling", "program": "dft"}, "notes": ["The change that spin–orbit coupling makes to the gap is from HSE06 made self-consistent with it.", "Coordinates of k are in the reciprocal axes of the conventional cell."], "values": {"band_gap_eV": 4.01, "gap_type": "indirect", "valence_top_at": "zone-boundary point k = (0.5, 0.5, −0.5)", "conduction_bottom_at": "zone-boundary point k = (0, 0, 0.5)", "least_direct_gap_eV": 4.12, "least_direct_gap_at": "zone-boundary point k = (0.5, 0.5, −0.5)", "band_gap_with_spin_orbit_eV": 3.97, "least_direct_gap_with_spin_orbit_eV": 4.06}, "structure": {"cell": {"a": 21.761, "b": 4.981, "c": 10.002, "beta": 103.37}, "sites": [["Cs", "4i", 0.164, 0, 0.5901], ["Cs", "4i", 0.1689, 0, 0.0757], ["Cs", "4i", 0.497, 0, 0.2562], ["Au", "2a", 0, 0, 0], ["Br", "4i", 0.3337, 0, 0.6673], ["Cl", "2c", 0, 0, 0.5], ["Cl", "4i", 0.3331, 0, 0.1668]], "relaxed_in": "r²SCAN+rVV10", "starting_structure": "a calculated one from the Alexandria database"}, "ground_state": {"method": "r²SCAN+rVV10", "program": "dft", "energy_above_hull_meV_per_atom": 54, "band_gap_eV": 3.7, "band_gap_with_spin_orbit_eV": 3.65, "magnetic_order": "none"}, "notes_on_the_results": {"on_the_method": {"known_error": "In our tests on ten ionic halides to which it gave 4 to 6 eV, HSE06 was 1.1 to 2.6 eV narrower than the measured band gap."}}, "run_times": {"this_property": ["HSE06 single point with band energies, 2 runs (12 atoms): 22 s (10 k-points, bands at 1 k-point) and 24 s (15 k-points, bands at 6 k-points) on 16 vCPUs (Intel Xeon).", "HSE06+SOC single point with band energies (12 atoms, 10 k-points, bands at 1 k-point): 56 s on 32 vCPUs (Intel Xeon).", "Together these used 42 vCPU-minutes."]}}